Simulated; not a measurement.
{"formula": "NaVF6", "space_group": "C2/m", "property": "relaxed structure and formation energy", "method": {"name": "r²SCAN", "program": "dft", "known_error": "On oxides and halides in our tests, it missed measured formation enthalpies by 0.07 eV per atom and volumes by 1% on average. Its competing phases and elements may have used any of our builds. Put on one zero, their energies agreed within 0.13 meV per atom in nine of ten, but about one magnetic run in fifty ended in another state."}, "notes": ["A learned potential took the relaxation's first steps, and DFT finished it. No distortion of lower symmetry was looked for, except any that an order of spins or orbitals brings, so the crystal may be unstable against one.", "The hull is built from a list of measured and predicted phases of these elements, in the same method. Most of those were relaxed by a learned potential and then loosely by DFT, which in a few left the potential's cell as it was.", "In our tests the cohesive energies of 22 transition metals missed by 0.4 eV per atom on average, and a compound carries its elements' errors in proportion.", "A label such as F1 counts that element's sites, in the structure's order.", "The formation energy is relative to bcc Na, bcc V and F₂ molecules.", "The gap of a halide in r²SCAN is typically 25 to 35% too narrow, by our tests."], "caution": "Some of these results are doubtful; see the notes after them.", "structure": {"cell": {"a": 9.574, "b": 5.746, "c": 5.522, "beta": 125.01}, "sites": [["Na", "2a", 0, 0, 0], ["V", "2d", 0, 0.5, 0.5], ["F", "4i", 0.2827, 0, 0.3773], ["F", "8j", 0.0466, 0.281, 0.7644]], "relaxed_in": "r²SCAN", "before_relaxation": {"source": "a guess, made by putting other elements into another crystal's structure, and relaxing or resizing it with learned potentials", "space_group": "C2/m", "cell": {"a": 9.711, "b": 5.788, "c": 5.616, "beta": 125.15}, "sites": [["Na", "2a", 0, 0, 0], ["V", "2d", 0, 0.5, 0.5], ["F", "4i", 0.2772, 0, 0.3228], ["F", "8j", 0.0223, 0.2814, 0.7451]]}}, "values": {"formation_energy_eV_per_atom": -3.03, "energy_above_hull_meV_per_atom": 0, "cohesive_energy_eV_per_atom": 4.41, "band_gap_eV": 3.63, "gap_is_direct": true, "least_direct_gap_eV": 3.63, "density_g_per_cm3": 2.51, "volume_Å3_per_atom": 15.55, "magnetic_order": "none", "dimensions_of_bonding": 3, "is_polar": false, "nearest_neighbours_Å": {"V–F": 1.78, "Na–F": 2.27}, "neighbours": {"Na": "6 F (4 at 2.27 and 2 at 2.28 Å) [NaF₆ octahedron]", "V": "6 F at 1.78 Å [VF₆ octahedron]", "F1": "1 V at 1.78 Å and 1 Na at 2.28 Å", "F2": "1 V at 1.78 Å and 1 Na at 2.27 Å"}, "shortest_distances_of_other_pairs_Å": {"Na–V": 3.92}, "lowest_mixture_of_other_formulas": [{"formula": "VF5", "space_group": "Pnma", "share_of_atoms": 0.75, "formation_energy_eV_per_atom": -2.925, "structure_is_from": "the Materials Project"}, {"formula": "NaF", "space_group": "Fm-3m", "share_of_atoms": 0.25, "formation_energy_eV_per_atom": -2.951, "structure_is_from": "the Materials Project"}], "energy_above_that_mixture_meV_per_atom": -99}, "notes_on_the_results": {"notes": ["Through its 6 F, Na shares corners with 6 V. Through its 6 F, V shares corners with 6 Na.", "Another structure of this formula, one from the Materials Project in space group Pnma, lies 1 meV per atom above the crystal, which counts as a tie, and its volume is about 15% smaller.", "No moments survive from a start with parallel spins.", "The band gap is direct, at the zone-boundary point k = (1, 0, 0). Here k is in the reciprocal axes of the conventional cell."]}, "run_times": {"relaxation_and_ground_state": ["The learned potential PET-OMat, first guess at the structure, which DFT may not use (8 atoms): 8 s on 4 vCPUs (Intel Xeon).", "r²SCAN single point, 2 runs (8 atoms): 7 s (4×4×4 k-mesh, spin-polarised) and 13 s (300 k-points) on 4 vCPUs (AMD EPYC).", "r²SCAN relaxation (8 atoms, 4×4×4 k-mesh, 9 steps): 10 s on 4 vCPUs (AMD EPYC).", "r²SCAN single point with band energies, 2 runs (8 atoms, 4×4×4 k-mesh): 8 s (bands at 42 k-points) and 12 s (bands at 143 k-points) on 4 vCPUs (AMD EPYC).", "Together these used 3.9 vCPU-minutes."]}}